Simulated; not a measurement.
{"formula": "LiLaGe", "space_group": "P-62m", "property": "relaxed structure and formation energy", "method": {"name": "r²SCAN", "program": "dft", "known_error": "On alloys and other crystals with few anions or none in our tests, it missed measured formation enthalpies by 0.05 eV per atom and volumes by 1.5% on average. Its competing phases and elements may have used any of our builds. Put on one zero, their energies agreed within 0.13 meV per atom in nine of ten, but about one magnetic run in fifty ended in another state."}, "notes": ["A learned potential took the relaxation's first steps, and DFT finished it. No distortion of lower symmetry was looked for, except any that an order of spins or orbitals brings, so the crystal may be unstable against one.", "The hull is built from a list of measured and predicted phases of these elements, in the same method. Most of those were relaxed by a learned potential and then loosely by DFT, which in a few left the potential's cell as it was.", "A label such as Ge1 counts that element's sites, in the structure's order.", "The formation energy is relative to bcc Li, double hcp La and diamond Ge.", "Our list of phases has no other structure of this formula, so none was compared."], "caution": "Some of these results are doubtful; see the notes after them.", "structure": {"cell": {"a": 7.477, "c": 4.446}, "sites": [["Li", "3f", 0.2311, 0, 0], ["La", "3g", 0.5834, 0, 0.5], ["Ge", "1b", 0, 0, 0.5], ["Ge", "2c", "1/3", "2/3", 0]], "relaxed_in": "r²SCAN", "before_relaxation": {"source": "a calculated one from the Open Quantum Materials Database", "space_group": "P-62m", "cell": {"a": 7.434, "c": 4.442}, "sites": [["Li", "3f", 0.232, 0, 0], ["La", "3g", 0.5816, 0, 0.5], ["Ge", "1b", 0, 0, 0.5], ["Ge", "2c", "1/3", "2/3", 0]]}}, "values": {"formation_energy_eV_per_atom": -0.784, "energy_above_hull_meV_per_atom": 0, "cohesive_energy_eV_per_atom": 3.91, "band_gap_eV": 0.0, "states_at_fermi_level_per_eV_per_atom": 0.017, "unenhanced_sommerfeld_coefficient_mJ_per_K2_per_mol_of_atoms": 0.04, "density_g_per_cm3": 5.06, "volume_Å3_per_atom": 23.91, "magnetic_order": "none", "dimensions_of_bonding": 3, "is_polar": false, "nearest_neighbours_Å": {"Li–Ge": 2.82, "La–Ge": 3.11}, "neighbours": {"Li": "4 Ge (2 at 2.82 and 2 at 2.95 Å), 2 Li at 2.99 Å and 6 La (2 at 3.45 and 4 at 3.50 Å)", "La": "5 Ge (1 at 3.11 and 4 at 3.16 Å), 6 Li (2 at 3.45 and 4 at 3.50 Å) and 4 La at 3.89 Å", "Ge1": "6 Li at 2.82 Å and 3 La at 3.11 Å", "Ge2": "3 Li at 2.95 Å and 6 La at 3.16 Å"}, "lowest_mixture_of_other_formulas": [{"formula": "Li7La3Ge4", "space_group": "C2/m", "share_of_atoms": 0.667, "formation_energy_eV_per_atom": -0.603, "structure_is_from": "Alexandria"}, {"formula": "La4Ge3", "space_group": "I-43d", "share_of_atoms": 0.333, "formation_energy_eV_per_atom": -0.974, "structure_is_by_analogy": true}], "energy_above_that_mixture_meV_per_atom": -58}, "notes_on_the_results": {"notes": ["The states at the Fermi level are averaged over about 0.1 eV. The mesh of k-points doesn't resolve so few, so they and the Sommerfeld coefficient are only rough.", "The relaxed crystal is itself among the listed phases, one built by analogy with a form of LiPrGe.", "No lower state came from starting with parallel spins.", "Any gap is under 0.05 eV, as the valence and conduction bands touch or nearly do.", "Its bands, in r²SCAN, touch or overlap only slightly, and that functional can close a real gap."]}, "run_times": {"relaxation_and_ground_state": ["The learned potential PET-MAD, first guess at the structure, which DFT may not use (9 atoms): 16 s on 4 vCPUs (AMD EPYC).", "r²SCAN single point, 6 runs (9 atoms): from 14 s (200 k-points, light settings) to 27 s (539 k-points) on 4 vCPUs (Intel Xeon), summing to 2.4 min.", "r²SCAN relaxation (9 atoms, 112 k-points, 5 steps): 22 s on 4 vCPUs (Intel Xeon).", "r²SCAN single point with band energies, 4 runs (9 atoms, 175 k-points): from 15 s (bands at 12 k-points) to 38 s (bands at 77 k-points) on 4 vCPUs (Intel Xeon), summing to 97 s.", "r²SCAN single point with band energies (9 atoms, 175 k-points, bands at 308 k-points): 28 s on 16 vCPUs (Intel Xeon).", "Together these used 26 vCPU-minutes."]}}